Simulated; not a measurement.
{"formula": "Sr2Cu(AsO4)2", "space_group": "C2/m", "property": "lattice thermal conductivity", "of": {"temperature_K": 300}, "method": {"name": "the phonons' Boltzmann equation with three-phonon, four-phonon and isotope scattering but none by spins, and wave-like tunnelling between branches, on forces from r²SCAN", "program": "The DFT code, phono3py 4.13 and FourPhonon 1.3, with our own scripts for the force constants", "known_error": "In our test of r²SCAN near 300 K on 7 crystals with such strongly damped phonons, it was typically a factor of 1.4 from the measured value, and mostly too low. None of those was a metal or a magnet, or held hydrogen."}, "notes": ["The crystal is taken as perfectly ordered, and any mixing of its elements on one kind of site, as in a solid solution, would usually lower the conductivity, and greatly if their masses differ widely.", "The conductivity is a mean over directions, for the perfect lattice as it is at 0 K, whether or not that survives to this temperature.", "The force constants were fitted to the forces in 54 randomly displaced supercells, with Born charges found by perturbation theory with PBEsol+U, on the crystal as relaxed in that, with a U of 7 eV on Cu.", "The strongest bonds set the cubic forces' share, which says little of a loosely held atom.", "The carriers' medians are weighted by the heat that each mode carries, and that of the free path needn't be the product of the other two. These medians follow whichever modes still carry the heat, so more scattering can raise them.", "Branches are counted from the lowest at each wavevector.", "The phonons' mesh has 630 wavevectors, and a listed mode's share of the heat is that of all its equivalent wavevectors together. The modes nearest Γ also stand for the longer waves that the mesh misses, so their shares, and those of the lowest frequencies, depend on the mesh. The four-phonon rates are sampled at random, so the lifetime and share of a mode that is scattered mostly that way can be far off.", "Tunnelling between branches is in the conductivity, and is left out of the shares of the heat and of the medians.", "An element's sites are numbered in the order in which the structure lists them.", "The heat capacity and the diffusivity too are the vibrations' alone.", "Wavevectors q are in the reciprocal axes of the conventional cell.", "The remaining notes are on the crystal's structure and ground state.", "r²SCAN can choose the wrong magnetic order, or give one to a crystal that really has none."], "caution": "Some of these results are doubtful; see the notes after them.", "values": {"conductivity_W_per_m_K": 1.8, "conductivity_by_axis_W_per_m_K": {"a": 1.8, "b": 2.0, "c": 1.5}, "isotopically_pure_conductivity_W_per_m_K": 1.8, "conductivity_in_100_nm_grains_W_per_m_K": 1.6, "conductivity_by_axis_within_one_100_nm_grain_W_per_m_K": {"a": 1.5, "b": 1.9, "c": 1.3}, "frequency_below_which_heat_is_carried_in_100_nm_grains_cm-1": {"50%": 62, "90%": 410}, "percent_of_heat_by_the_lowest_three_branches_in_100_nm_grains": 60, "lattice_thermal_diffusivity_mm2_per_s": 0.88, "isochoric_heat_capacity_MJ_per_m3_K": 2.05, "heat_carriers": {"median_free_path_nm": 8.0, "median_speed_km_per_s": 2.4, "median_lifetime_ps": 3.0, "percent_of_heat_capacity_that_carries_half_the_heat": 1.6}, "frequency_below_which_heat_is_carried_cm-1": {"50%": 55, "90%": 386}, "percent_of_heat_by_frequency_cm-1": {"0 to 50": 47, "50 to 100": 23, "100 to 150": 7, "150 to 200": 3, "200 to 250": 5, "250 to 300": 3, "300 to 350": 1, "350 to 400": 2, "400 to 450": 4, "450 to 500": 2, "over 500": 4}, "percent_of_heat_by_branch": {"1": 16, "2": 31, "3": 19, "4": 2, "5": 2, "6": 1, "7 to 39": 29}, "modes_that_carry_the_most_heat": [{"branch": 3, "at": "q = (1/5, 0, 0)", "equivalent_wavevectors": 2, "frequency_cm-1": 31, "speed_km_per_s": 5.2, "lifetime_ps": 19, "percent_of_heat": 3.4}, {"branch": 2, "at": "q = (1/5, 0, 0)", "equivalent_wavevectors": 2, "frequency_cm-1": 15, "speed_km_per_s": 2.5, "lifetime_ps": 73, "percent_of_heat": 2.9}, {"branch": 2, "at": "q = (1/5, 1/9, 0)", "equivalent_wavevectors": 4, "frequency_cm-1": 29, "speed_km_per_s": 3.1, "lifetime_ps": 18, "percent_of_heat": 2.5}, {"branch": 2, "at": "q = (0, 0, 1/7)", "equivalent_wavevectors": 2, "frequency_cm-1": 17, "speed_km_per_s": 2.4, "lifetime_ps": 40, "percent_of_heat": 1.9}, {"branch": 2, "at": "q = (1/5, 1/9, −1/7)", "equivalent_wavevectors": 4, "frequency_cm-1": 33, "speed_km_per_s": 3.0, "lifetime_ps": 14, "percent_of_heat": 1.8}, {"branch": 3, "at": "q = (0, 1/9, 0)", "equivalent_wavevectors": 2, "frequency_cm-1": 42, "speed_km_per_s": 5.3, "lifetime_ps": 7.1, "percent_of_heat": 1.7}, {"branch": 2, "at": "q = (1/5, 0, −1/7)", "equivalent_wavevectors": 2, "frequency_cm-1": 22, "speed_km_per_s": 2.9, "lifetime_ps": 24, "percent_of_heat": 1.6}, {"branch": 3, "at": "q = (0, 0, 1/7)", "equivalent_wavevectors": 2, "frequency_cm-1": 32, "speed_km_per_s": 4.2, "lifetime_ps": 10, "percent_of_heat": 1.6}], "heat_capacity_weighted_anharmonic_linewidth_percent_of_frequency": 4.7, "cubic_forces_at_classical_thermal_displacements_percent_of_harmonic": 16, "four_phonon_percent_of_heat_carrying_phonons_scattering": 19, "tunnelling_percent_of_conductivity": 18}, "structure": {"cell": {"a": 11.817, "b": 5.251, "c": 6.806, "beta": 108.71}, "sites": [["Sr", "4i", 0.3316, 0, 0.2761], ["Cu", "2a", 0, 0, 0], ["As", "4i", 0.3555, 0, 0.7871], ["O", "4i", 0.214, 0, 0.627], ["O", "4i", 0.4518, 0, 0.6553], ["O", "8j", 0.1294, 0.2437, 0.0506]], "relaxed_in": "r²SCAN", "starting_structure": "a calculated one, made by putting other elements into a structure from the Materials Project or the Crystallography Open Database and relaxing it with the learned potential PET-OMat"}, "ground_state": {"method": "r²SCAN", "program": "dft", "energy_above_hull_meV_per_atom": 8, "magnetic_order": "antiferromagnetic"}, "notes_on_the_results": {"notes": ["The forces are those of the antiferromagnetic state that was calculated, at 0 K. Its spins then have less symmetry than the crystal, so the fit averages the force constants over their domains, and misses the harmonic forces by 0.6%. Heat that the spins carry is left out, and so is their scattering of phonons. That scattering would lower the lattice's part, above all where the spins are disordered. In our test at 300 K, MnF₂, MnO and MnTe, and NiO and Fe₂O₃ with a U, came out at 0.7 to 1.4 times their measured conductivities, but Cr₂O₃ at 3.4 times.", "The conductivity would be 22% higher without four-phonon scattering, and 1% lower in the relaxation-time approximation.", "Our own correction for the longest sound waves, which phono3py's mesh samples poorly, gives 9% of the conductivity.", "The grains' walls are taken to scatter every phonon. The conductivity in grains includes 0.32 W/(m K) of tunnelling, which was calculated again with the walls' scattering added to the modes' widths. The values by axis within one grain include tunnelling.", "Tunnelling isn't calculated again for the mean values without four-phonon scattering and with one isotope of each element, but is held at 0.32 W/(m K).", "By the fitted force constants, the lowest optical mode at Γ is 75 cm⁻¹, moving the atoms mostly along b, with 74% of its kinetic energy on Sr, 14% on As and 12% on O; and the lowest mode of the waves that double the cell, at q = (0, 0, 1/2), is 36 cm⁻¹, moving the atoms mostly along b, with 41% of its kinetic energy on Sr, 24% on As, 20% on O (16% on O3) and 15% on Cu. Under 40 cm⁻¹ the fit can be off by tens of cm⁻¹, and can hide a weak instability. A mode can be low because its atoms are heavy, so these shares needn't show which atom is held most loosely.", "At 300 K its phonons are strongly damped. Heat then also shifts their frequencies, which is left out, and can change the value by a third or more.", "A separate calculation of its harmonic spectrum, by frozen waves, found no imaginary mode at its own wavevectors.", "The remaining notes are on the crystal's structure and ground state.", "Without a U, the gap in r²SCAN of a compound with moments on an open d shell can be several times too narrow."]}, "run_times": {"this_property": ["Drawing of randomly displaced supercells: 2 s on 4 vCPUs (AMD EPYC).", "r²SCAN single point, 58 runs (spin-polarised): from 23 s (78 atoms, 2×2×2 k-mesh) to 2.7 min (130 atoms, 12 k-points) on 16 vCPUs, summing to 53 min.", "PBEsol+U single point, 3 runs (26 atoms, spin-polarised): from 10 s (32 k-points) to 23 s (108 k-points) on 16 vCPUs (AMD EPYC), summing to 44 s.", "PBEsol+U search for the lowest filling of the orbitals (26 atoms, 8 k-points, spin-polarised, light settings): 28 s on 4 vCPUs (AMD EPYC).", "PBEsol+U relaxation (26 atoms, 32 k-points, spin-polarised, 5 steps): 18 s on 16 vCPUs (AMD EPYC).", "PBEsol+U single point with band energies, 2 runs (26 atoms, 108 k-points, spin-polarised): 28 s (bands at 22 k-points) and 41 s (bands at 77 k-points) on 16 vCPUs (AMD EPYC).", "PBEsol+U DFPT permittivity and Born charges with their ground state (26 atoms, 48 k-points, further k-points of its own for the field's response, spin-polarised): 99 s on 16 vCPUs (AMD EPYC).", "phono3py and FourPhonon, phonon Boltzmann transport with three-phonon scattering and randomly sampled four-phonon processes, after a fit of force constants to given forces (13 atoms, 630 three-phonon q-points): 7.2 min on 16 vCPUs (AMD EPYC).", "Together these used 17 vCPU-hours."]}}